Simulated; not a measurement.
{"formula": "Ta2FePt9", "space_group": "P4/mmm", "property": "magnetic moments under pressure", "method": {"name": "r²SCAN, from cells of slightly less and more volume with the shape and atoms relaxed, at 0 K", "program": "dft", "known_error": "In our tests of r²SCAN on three strongly magnetic metals, the net moment's fall with pressure was within 12% of the measured one in two of them, but three times too small in YFe₂, and in 29 crystals whose d ln m/d ln V was 1 or more, another meta-GGA found no magnetic order in half, and typically differed by a factor of two in the rest."}, "notes": ["The values leave out spin–orbit coupling.", "The remaining notes are on the crystal's structure and ground state.", "r²SCAN puts the magnetic metals Cr, Fe and Co too low in energy beside many of their compounds, so one that has been made can seem unstable, most of all where that element is among its competing phases.", "r²SCAN can give a metal moments that are too large, or that the real one lacks, and can choose the wrong order."], "caution": "Some of these results are doubtful; see the notes after them.", "structure": {"cell": {"a": 3.955, "c": 11.793}, "sites": [["Ta", "2g", 0, 0, 0.3248], ["Fe", "1a", 0, 0, 0], ["Pt", "1c", 0.5, 0.5, 0], ["Pt", "2e", 0, 0.5, 0.5], ["Pt", "2h", 0.5, 0.5, 0.3348], ["Pt", "4i", 0, 0.5, 0.1684]], "relaxed_in": "r²SCAN", "starting_structure": "a calculated one from the Alexandria database"}, "values": {"log_moment_slope_with_log_volume": null, "hydrostatic_bulk_modulus_GPa": null}, "ground_state": {"method": "r²SCAN", "program": "dft", "energy_above_hull_meV_per_atom": 37, "magnetic_order": "antiferromagnetic"}, "notes_on_the_results": {"notes": ["Under pressure the cell's shape doesn't follow smoothly, so the numbers that follow may be far off, and don't count as results. With 2% less and more volume (steps of 0.02 in ln V), and the shape and atoms relaxed, in the same magnetic order, the pressure changes by +27.63 and −28.04 GPa, which is a bulk modulus of 1392 GPa. Each 1% of volume changes a by 0.31% and c by 0.37%. The integral of the spin density's size, which is 0.32 μB per atom, changes by +0.31% when squeezed and by +0.68% when stretched. Those make no single slope, as where the spin state changes. The squeezed side alone gives a d ln m/d ln V of −0.16 and the stretched side 0.34, and neither counts as a result.", "Its elastic constants didn't settle whether the structure is mechanically stable, and these results are for it with its symmetry kept.", "The remaining notes are on the crystal's structure and ground state.", "In its magnetic order, a distortion strains the crystal by up to 0.4%, which is averaged out in the structure that is given.", "Spin–orbit coupling takes the ground state's density of states at the Fermi level from 0.15 to 0.19 per eV per atom."]}, "run_times": {"this_property": ["r²SCAN relaxation in a fixed cell, 8 runs (24 atoms, 280 k-points, spin-polarised): from 56 s (3 steps) to 4.0 min (4 steps) on 16 vCPUs, summing to 16 min."]}}